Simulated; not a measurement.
{"formula": "Hg(ClO3)(OH)", "space_group": "Pbcm", "property": "refractive index and optical absorption", "method": {"name": "r²SCAN+rVV10 by independent particles, moved to HSE06's gap, without excitons, local fields, phonons or spin–orbit coupling", "program": "dft", "known_error": "In our tests on 54 crystals with direct gaps over 1.2 eV, it missed the refractive index measured below the gap by 3% on average, while Abbe numbers were about a quarter too high, and absorption near the edge was often only half the measured."}, "notes": ["Local fields would lower the index and the absorption most for light polarised perpendicular to its chains. If p, d or f levels of Hg form a band edge, spin–orbit coupling mixes them, which can brighten a weak or forbidden transition, though not one that parity forbids, and can shrink the spread between polarisations.", "The remaining notes are on the crystal's structure and ground state.", "The gap in r²SCAN+rVV10 is typically 20 to 30% too narrow, by our tests."], "values": {"refractive_index_at_long_wavelengths": 1.79, "electronic_permittivity": 3.21, "refractive_index_at_589_nm": 1.82, "refractive_index_at_589_nm_by_polarisation": {"along a": 1.8, "along b": 1.75, "along c": 1.92}, "birefringence_at_long_wavelengths": 0.162, "birefringence_at_589_nm": 0.171, "abbe_number": 39, "onset_of_direct_absorption_at_1_per_μm_eV": 4.65, "onset_above_band_gap_eV": 0.23, "onset_of_direct_absorption_at_10_per_μm_eV": 5.62, "direct_absorption_at_589_nm_per_μm": 0, "efficiency_of_an_ideal_solar_cell_0.5_μm_thick_by_direct_absorption_percent": 0.0}, "structure": {"cell": {"a": 4.641, "b": 11.287, "c": 7.166}, "sites": [["Hg", "4c", 0.0648, 0.25, 0], ["H", "4d", 0.0403, 0.5884, 0.25], ["Cl", "4d", 0.4965, 0.4412, 0.25], ["O", "4d", 0.0801, 0.1605, 0.25], ["O", "4d", 0.1701, 0.4468, 0.25], ["O", "8e", 0.4278, 0.6299, 0.5817]], "relaxed_in": "r²SCAN+rVV10", "starting_structure": "a measured one from the Crystallography Open Database"}, "ground_state": {"method": "r²SCAN+rVV10", "program": "dft", "energy_above_hull_meV_per_atom": 131, "magnetic_order": "none"}, "notes_on_the_results": {"notes": ["Every transition is moved up by 1.22 eV, which makes the least direct gap 4.54 eV, as in HSE06. The band gap in HSE06 is 4.43 eV, and without phonons nothing is absorbed between the two.", "The transition across r²SCAN+rVV10's least direct gap, at Γ, is forbidden or nearly so: its Kane energy 2|p|²/m is under 0.01 eV. The first transition at that point whose mean Kane energy is 1 eV or more lies 1.47 eV higher.", "Some polarisation reaches 1 per μm at 4.58 eV, and at 4.87 eV all of them do, a spread of 0.29 eV. By axis, it is first reached at 4.85 eV along a, 4.58 eV along b and 4.87 eV along c.", "Up to 12 eV, the mean ε₂, smoothed by 0.1 eV, has 5 peaks, of which the lowest in energy and the most prominent are 1.2 at 6.0 eV, 3.8 at 8.0 eV, 3.7 at 10.3 eV and 2.8 at 11.7 eV.", "The onsets share the error of HSE06's gap. In our tests on crystals other than halides to which it gave 4 to 6 eV, HSE06 missed 14 measured band gaps by 0.4 eV on average, nearly always too narrow, and 28 edges of absorption by as much, either way."]}, "run_times": {"this_property": ["HSE06 single point with band energies (28 atoms, 16 k-points, bands at 5 k-points): 24 s on 16 vCPUs (AMD EPYC).", "r²SCAN+rVV10 single point with independent-particle optics (28 atoms, 48 k-points, 24-point k-mesh for the optics, 186 bands, k·p interpolation between the k-points): 1.7 min on 4 vCPUs (AMD EPYC).", "r²SCAN+rVV10 single point with independent-particle optics (28 atoms, 48 k-points, 1 k-point for the optics, 44 empty bands): 41 s on 4 vCPUs (AMD EPYC).", "Together these used 16 vCPU-minutes."]}}